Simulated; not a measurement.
{"formula": "V2Ni9Rh", "space_group": "P4/mmm", "property": "magnetocrystalline anisotropy and orbital moments", "method": {"name": "r²SCAN with spin–orbit coupling, in the projected form, by second variation, summed by tetrahedra", "program": "dft", "known_error": "On 20 ferromagnetic metals in our tests, given their measured structures and orders, it had the measured easy direction for 16 and the anisotropy constant within a factor of two for 10, but another order can reverse its sign. r²SCAN has no unique form for spins that can tilt. On 60 random magnets with small cells, in the DFT code but with smearing, older PAW data and coarser k-meshes, the spin–orbit part in its multicollinear form, which we trust less, differed from the projected form's by a median of 21%, and had the other sign for 6. In the projected form, second variation came within 10% of self-consistent runs for 56 of the 58 of those that had both."}, "notes": ["The anisotropy is for 0 K, and includes the dipolar energy. We haven't tested the orbital moments against measurements."], "caution": "The crystal's structure or ground state is in some doubt; see the notes after the results.", "values": {"anisotropy_constant_MJ_per_m3": 0.079, "anisotropy_energy_meV_per_magnetic_atom": 0.066, "easy_axis": "a", "hard_axis": "c", "direction_is_clear_of_the_k_point_error": true, "orbital_moments_μB": {"spins along a": {"Ni1": 0.038}, "spins along b": {"Ni1": 0.035}}}, "structure": {"cell": {"a": 3.547, "c": 10.536}, "sites": [["V", "2g", 0, 0, 0.3297], ["Ni", "1c", 0.5, 0.5, 0], ["Ni", "2e", 0, 0.5, 0.5], ["Ni", "2h", 0.5, 0.5, 0.3375], ["Ni", "4i", 0, 0.5, 0.1758], ["Rh", "1a", 0, 0, 0]], "relaxed_in": "r²SCAN", "starting_structure": "a calculated one from the Alexandria database"}, "ground_state": {"method": "r²SCAN", "program": "dft", "energy_above_hull_meV_per_atom": 76, "magnetic_order": "antiferromagnetic", "kind_of_order_is_decided_in_this_method": false}, "notes_on_the_results": {"notes": ["In the calculated order, spins are opposed in half of the Ni1–Ni1 pairs at 3.55 Å and in all at 5.02 Å. An element's sites are numbered as they come in the structure. The real crystal's pattern can be another.", "Spin–orbit coupling is added to the collinear state by second variation. In r²SCAN the spin moments within atomic spheres are Ni1 ±0.55 μB.", "The easiest direction is a. Spins along b cost 0.066 meV per magnetic atom more, and along c, the hardest, 0.230. The barrier between the first two is K = 0.079 MJ/m³, to within about 0.011 from the k-points and how they are summed. The order has less symmetry than the crystal, and this is for the domain whose spins are reversed by the shortest step along b and kept by that along a.", "In meV per magnetic atom, the energy along b less that along a is made of +0.083 from spin–orbit coupling in second variation with smearing, −0.018 from removing the smearing and +0.001 from the dipolar fields between the atoms (without a sample's shape). Half the change in each element's spin–orbit energy is V −0.009, Ni +0.068, Rh +0.019. That splits what two elements cause together equally between them, and would add up to the first part if second order were exact.", "Orbital moments are means over a site's atoms, projected on orthogonalised (Löwdin) atomic orbitals, in second variation, and positive where parallel to the atom's spin.", "The dipolar part is summed over the spin density of the run without spin–orbit coupling. It leaves out each atom's field on itself, taking an atom to be all the points that lie nearest to it.", "In its projected form, r²SCAN sees the spin density only along the direction that is being tested, so a tilt of the spins away from that direction has no exchange field.", "The finest k-mesh has 1,152 points. The directions' energies are summed on it by tetrahedra, which have no smearing but converge more slowly with the k-mesh. The density, the spin and orbital moments and the elements' shares have a Gaussian smearing of 0.1 eV. The PAW data and the cutoff, of 528 eV, are the defaults of the DFT code.", "The remaining notes are on the crystal's structure and ground state.", "The magnetic order is undecided, since the lowest states are too close to rank with confidence. DFT often gives a metal weak moments that the real one lacks, so this one's may not be real."]}, "run_times": {"this_property": ["r²SCAN single point (24 atoms, 144 k-points, spin-polarised): 32 s on 16 vCPUs (Intel Xeon).", "NumPy and SciPy, dipolar sum over the spin density: 8 s on 16 vCPUs (Intel Xeon).", "r²SCAN single point with force-theorem magnetic anisotropy, continued from the converged state (24 atoms, 144 k-points, 1,152-point k-mesh for the non-self-consistent bands, spin-polarised): 9.0 min on 16 vCPUs (Intel Xeon).", "Together these used 2.6 vCPU-hours."]}}